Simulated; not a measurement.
{"formula": "Bi6Ti3WO18", "space_group": "P1", "property": "band gap", "method": {"name": "HSE06, without phonons or spin–orbit coupling, but for the values that name the coupling", "program": "dft", "known_error": "In our tests on 25 oxides of early transition metals to which it gave 2 to 4 eV, HSE06 missed the measured gap, mostly an edge of absorption, by 0.4 eV on average, and was usually too wide."}, "notes": ["HSE06's band edges were sought on its k-mesh, at points where the ground state's bands lie at or near their edges, and where its own levels pointed to a narrower gap. So a place that symmetry doesn't fix is usually taken from those bands, and is only rough.", "The change that spin–orbit coupling makes to the gap is from HSE06 made self-consistent with it.", "Coordinates of k are in the reciprocal axes of the conventional cell."], "structure": {"cell": {"a": 5.373, "b": 5.421, "c": 12.895, "alpha": 89.83, "beta": 78.21, "gamma": 90}, "sites": [["Bi", "1a", 0, 0, 0], ["Bi", "1a", 0.0567, 0.4991, 0.7978], ["Bi", "1a", 0.3122, 0.501, 0.387], ["Bi", "1a", 0.4601, 0.4882, 1.0023], ["Bi", "1a", 0.5986, -0.0168, 0.7968], ["Bi", "1a", 0.7931, 0.9954, 0.3849], ["Ti", "1a", 0.3756, 0.0513, 0.2213], ["Ti", "1a", 0.705, 0.5384, 0.5743], ["Ti", "1a", 0.8837, 0.5477, 0.222], ["W", "1a", 0.2075, 0.0495, 0.575], ["O", "1a", 0.0083, 0.8006, 0.5386], ["O", "1a", 0.0698, 0.0593, 0.7163], ["O", "1a", 0.0792, 0.287, 0.267], ["O", "1a", 0.1332, 0.7889, 0.2675], ["O", "1a", 0.2731, 0.2633, 0.9012], ["O", "1a", 0.2907, 0.7648, 0.9002], ["O", "1a", 0.3545, 0.0924, 0.4117], ["O", "1a", 0.3978, 0.0603, 0.0836], ["O", "1a", 0.4063, 0.3552, 0.5812], ["O", "1a", 0.4865, 0.8639, 0.5806], ["O", "1a", 0.5734, 0.3615, 0.239], ["O", "1a", 0.6662, 0.8619, 0.2383], ["O", "1a", 0.699, 0.5808, 0.7154], ["O", "1a", 0.7143, 0.5926, 0.411], ["O", "1a", 0.7762, 0.2651, 0.8999], ["O", "1a", 0.7934, 0.7679, 0.9001], ["O", "1a", 0.946, 0.2905, 0.5419], ["O", "1a", 0.9983, 0.5491, 0.0844]], "relaxed_in": "r²SCAN", "starting_structure": "a calculated one from the Materials Project"}, "values": {"band_gap_eV": 3.55, "gap_type": "indirect", "valence_top_at": "zone-boundary point k = (0.5, −0.5, 0)", "conduction_bottom_at": "zone-boundary point k = (0, 0, 0.5)", "least_direct_gap_eV": 3.75, "least_direct_gap_at": "near k = (0.11, 0.01, 0.12)", "band_gap_with_spin_orbit_eV": 3.51, "least_direct_gap_with_spin_orbit_eV": 3.67}, "ground_state": {"method": "r²SCAN", "program": "dft", "energy_above_hull_meV_per_atom": 0, "band_gap_eV": 2.72, "band_gap_with_spin_orbit_eV": 2.69, "magnetic_order": "none"}, "run_times": {"this_property": ["HSE06 single point with band energies, 2 runs (28 atoms): 46 s (12 k-points, bands at 4 k-points) and 4.2 min (30 k-points, bands at 10 k-points) on 16 vCPUs.", "HSE06+SOC single point with band energies (28 atoms, 12 k-points, bands at 4 k-points): 4.5 min on 32 vCPUs (AMD EPYC).", "Together these used 3.7 vCPU-hours."]}}